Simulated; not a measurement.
{"formula": "K3Li2RhF9", "space_group": "P-3m1", "property": "Bader charges", "method": {"name": "r²SCAN, with Bader's analysis of the density", "program": "our DFT code", "known_error": "In our tests on over 100 crystals, our DFT code's and VASP's mean charges of an element differed by 0.01 e in the median, and by about 0.3 e at most, in perchlorates, where our DFT code's match a calculation with all the electrons."}, "notes": ["Sites are numbered by element in the order of the structure's list, and are given only where an element's atoms differ by 0.05 e or more.", "A Bader charge is not an oxidation state: in a salt it's usually smaller, and in an alloy it also counts how the atoms share the space.", "Our own script averages the atoms' charges, and gives any maximum of the density on a bond between two like atoms of a non-metal or metalloid to those atoms.", "The remaining notes are on the crystal's structure and ground state.", "r²SCAN can choose the wrong magnetic order, or give one to a crystal that really has none."], "caution": "The crystal's structure or ground state is in some doubt; see the notes after the results.", "values": {"mean_charges_e": {"K": 0.9, "Li": 0.91, "Rh": 1.98, "F": -0.72}, "charges_of_unlike_sites_e": {"F1": -0.88, "F2": -0.64}, "mean_basin_volumes_Å3": {"K": 18.0, "Li": 3.1, "Rh": 10.2, "F": 14.5}}, "structure": {"cell": {"a": 5.696, "c": 7.161}, "sites": [["K", "1a", 0, 0, 0], ["K", "2d", "1/3", "2/3", 0.2975], ["Li", "2d", "1/3", "2/3", 0.8875], ["Rh", "1b", 0, 0, 0.5], ["F", "3e", 0.5, 0, 0], ["F", "6i", 0.1594, 0.8406, 0.6533]], "relaxed_in": "r²SCAN", "starting_structure": "a calculated one from the Alexandria database"}, "ground_state": {"method": "r²SCAN", "program": "our DFT code", "energy_above_hull_meV_per_atom": 21, "magnetic_order": "ferromagnetic", "kind_of_order_is_decided_in_this_method": false}, "notes_on_the_results": {"notes": ["The remaining notes are on the crystal's structure and ground state.", "The magnetic order is undecided, since the lowest states are too close to rank with confidence.", "A distortion to a lower symmetry strains the crystal by up to 0.4% and shifts atoms by up to 0.01 Å, which is averaged out in the structure that is given.", "Without a U, the gap in r²SCAN of a compound with moments on an open d shell can be several times too narrow.", "The ground state leaves out spin–orbit coupling, which is strong on Rh, and can change or remove the moments, and with them the order and any gap."]}, "run_times": {"this_property": ["Our DFT code, r²SCAN single point with Bader charges (15 atoms, 192 k-points, spin-polarised): 53 s on 16 vCPUs (Intel Xeon)."]}}